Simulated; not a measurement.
{"film": "hydrogenated amorphous carbon (a-C:H) with 36% H", "gas": "Xe", "method": "Plane-wave PAW DFT in VASP 6.6.1, at Γ, in fixed periodic cells with one neutral molecule or atom of the gas. The learned potential PET-MAD-S 1.6, with D3, proposed the sites and paths, and chose the optimiser's steps. Any structure here was then relaxed on r²SCAN+rVV10's own forces, with a cutoff of 400 eV and VASP's standard PAW datasets for most non-metals. Those settings also gave the vibrations, and leave multiple bonds such as N₂'s about 1% too long. Energies are single points at those structures, with more accurate datasets and a cutoff of 600 eV, in r²SCAN+rVV10, rev-vdW-DF2, PBE0-D3(BJ) and r²SCAN. The last lacks long-range dispersion, and any of them may prefer another site or path than the first's. Spin is assumed to be absent. Energies have no zero-point or thermal term, unless they say so.", "cells": "The film is modelled by 5 periodic cells, with no surface, which were chosen from 12 for a low energy and a wide gap. Each was built from chosen groups, with no dangling bond, by Wooten, Winer and Weaire's bond switching on our own rough springs, at a chosen 1.75 g/cm³, so its chemistry is assumed, and a deposited film has more defects. The learned potential PET-MAD-S 1.6 then relaxed each, with or without a brief anneal, and kept whichever of 20 or more local disturbances lowered it, and r²SCAN+rVV10 relaxed it to zero stress. This case tried 5 of them, with their atoms relaxed again in VASP.", "check_against_measurements": "This case has no verdict of its own. r²SCAN+rVV10's medians, with zero-point energy, were compared with measurements by marks that were set beforehand. For He, Ne, H₂, O₂, Ar and N₂ in plain, melt-quenched amorphous SiO₂ they're 0.07 eV from silica glass's heats of solution on average, and five bind too strongly. That passes the mark of 0.1 eV, but is 64% of their mean size, so it shows little more than that they're small. SiO₂ of ordinary density that was built by bond switching does the same.", "known_errors": "These are in r²SCAN+rVV10, with percentages of the values' mean size. A case's cells scatter by 0.12 eV (33%) on average, as a standard deviation, so a median of five is itself rough. In cells of 22 films, nearly all of light elements, eight k-points, relaxing at the final settings, or single points in a second code (our DFT code) each moved the value by at most 0.006 eV (under 2%) on average, as did eight copies of the cell with one molecule, in the learned potential. A harder search from another seed found a site more than 0.05 eV lower in 1 of 30 cells, by 0.38 eV (57% of that one).", "film_alone": {"atoms_in_a_cell": {"C": 96, "H": 54}, "density_g_per_cm3": 1.79, "median_gap_at_Γ_eV": {"r²SCAN+rVV10": 2.04, "rev-vdW-DF2": 1.89, "PBE0-D3(BJ)": 3.52, "r²SCAN": 2.05}}, "definitions": "A cell's energy of solution is that of moving one molecule or atom from the vacuum to the lowest site found in that cell, and is negative where it binds. The gas has to stay whole, with no new covalent bond, though it may bind to a metal's ion, and H₂O, NH₃, HF and H₂ to any cation. The potential relaxed it from dozens of starts in each cell, and r²SCAN+rVV10 from the lowest few of those. A real film also has rare sites that cells so small lack, which could hold the first of a gas more tightly. The gas's vibrations are harmonic, with the film held. One whose force constant is negative or under 0.05 eV/Å² is listed as soft, and is raised to that wherever it's used. The film's strain energy is that of its atoms as they stand, with the gas taken away, minus the relaxed film's. Two of the film's atoms count as bonded up to 0.33 Å beyond their covalent radii's sum, but not a metal to a metal, Si or Ge, nor two cations that only share an edge. A bond is listed as broken or made only if their distance also changes by more than 0.5 Å.", "cells_with_a_value": 5, "median_energy_of_solution_eV": {"r²SCAN+rVV10": -0.22, "rev-vdW-DF2": -0.17, "PBE0-D3(BJ)": -0.25, "r²SCAN": 0.21}, "methods_with_dispersion_agree": {"on_the_sign": true, "spread_eV": 0.08, "as_a_percent_of_r²SCAN+rVV10's": 36}, "r²SCAN+rVV10's_median_with_the_gas's_zero-point_energy_eV": -0.21, "by_cell": {"cell 1": {"energy_above_the_free_gas_eV": {"r²SCAN+rVV10": 0.51, "rev-vdW-DF2": 0.6, "PBE0-D3(BJ)": 0.43, "r²SCAN": 0.96}, "r²SCAN+rVV10": {"zero-point_energy_above_the_free_gas's_eV": 0.02, "gas's_wavenumbers_per_cm": [40, 90, 120], "nearest_contacts_Å": "Xe···H 2.67, Xe···H 2.70, Xe···H 2.71, Xe···H 2.80, Xe···H 2.85, Xe···H 2.97", "gas's_Bader_charge": 0.04, "from_its_centre_to_the_untouched_film's_nearest_atom_Å": 2.36, "film's_largest_move_Å": "H 0.38", "film's_strain_energy_eV": 0.17, "film's_bonds_changed": "none", "film's_atoms_within_4_Å_of_that_centre": "H 0.31 -0.57 -2.58; H 1.78 -1.56 1.29; H -1.83 1.37 -1.44; H 1.79 0.22 -2.14; H -0.28 1.19 -2.57; H -1.97 2.15 0.58; H -2.30 -1.38 -1.30; H -0.38 -2.86 0.82; H -1.23 -1.00 -2.61; H -0.95 -1.70 2.36; H 0.06 2.18 2.23; C 0.33 0.24 3.14; C 1.36 -0.51 -2.84; H 1.99 2.22 1.26; C -0.29 1.41 2.91; C 2.28 -1.08 2.12; C -2.86 1.03 -1.49; C 1.68 -0.22 2.96; C -2.27 -1.22 -2.38; H 2.55 -2.47 -0.20; C -2.93 0.91 1.93; C -3.03 1.93 0.82; H 3.11 2.04 -0.09; C -3.15 -0.40 1.94; C 2.00 -1.84 -2.69; C -0.18 -3.84 0.35; C -3.63 1.38 -0.45; C 0.05 -3.36 -2.03; C -0.40 1.72 -3.52; C 2.82 2.70 0.74; C -1.34 -1.63 3.39"}}, "cell 2": {"energy_above_the_free_gas_eV": {"r²SCAN+rVV10": -0.22, "rev-vdW-DF2": -0.17, "PBE0-D3(BJ)": -0.25, "r²SCAN": 0.21}, "r²SCAN+rVV10": {"zero-point_energy_above_the_free_gas's_eV": 0.01, "gas's_wavenumbers_per_cm": [30, 70, 90], "nearest_contacts_Å": "Xe···H 2.72, Xe···H 2.74, Xe···H 2.86, Xe···H 2.86, Xe···H 2.87, Xe···H 2.96", "gas's_Bader_charge": 0.03, "from_its_centre_to_the_untouched_film's_nearest_atom_Å": 2.62, "film's_largest_move_Å": "H 0.12", "film's_strain_energy_eV": 0.03, "film's_bonds_changed": "none", "film's_atoms_within_4_Å_of_that_centre": "H 0.35 -2.63 0.57; H 0.14 2.03 -1.83; H 1.96 -1.85 0.96; H 2.64 0.97 -0.53; H -1.18 2.60 0.22; H -2.91 0.36 -0.41; H 1.58 -0.92 -2.62; H 1.48 2.84 0.03; H -2.12 1.37 -2.28; H -1.07 -3.15 -0.90; C 0.84 -1.85 2.82; C -3.05 -1.77 0.04; C -3.54 -0.35 0.16; C 2.02 -2.20 2.00; C -2.57 -2.19 1.29; C -3.35 -0.06 1.67; H -0.69 0.24 3.68; H 2.45 0.19 2.84; C 0.13 -3.67 0.78; C 3.49 0.76 -1.17; C 0.07 3.05 -2.23; C -2.78 -1.25 2.23; H 1.55 0.63 -3.44; C -1.29 3.61 -0.19; C -0.33 -2.48 2.94; C 2.20 -0.22 -3.19; H 2.82 -2.51 -1.00; H 1.12 -2.60 -2.79"}}, "cell 3": {"energy_above_the_free_gas_eV": {"r²SCAN+rVV10": -0.36, "rev-vdW-DF2": -0.32, "PBE0-D3(BJ)": -0.38, "r²SCAN": 0.06}, "r²SCAN+rVV10": {"zero-point_energy_above_the_free_gas's_eV": 0.01, "gas's_wavenumbers_per_cm": [40, 50, 60], "nearest_contacts_Å": "Xe···H 2.85, Xe···H 2.89, Xe···H 2.93, Xe···H 2.98, Xe···H 3.06, Xe···H 3.08", "gas's_Bader_charge": 0.03, "from_its_centre_to_the_untouched_film's_nearest_atom_Å": 2.79, "film's_largest_move_Å": "H 0.23", "film's_strain_energy_eV": 0.02, "film's_bonds_changed": "none", "film's_atoms_within_4_Å_of_that_centre": "H 0.87 2.45 1.16; H -1.75 1.44 -1.80; H -0.17 0.43 -2.89; H 1.47 -2.56 -0.38; H -1.21 -2.55 1.19; H -1.69 -1.26 2.25; H 2.70 -0.94 1.22; H -2.06 2.39 0.01; H -0.75 -0.35 3.35; C -1.76 -2.34 2.10; H 0.51 -1.43 -3.36; C 0.05 1.32 -3.47; H 2.53 -0.05 -2.77; H -2.90 -2.11 -1.11; H -2.50 0.72 2.70; H 1.68 2.22 -2.53; H 2.95 2.28 -0.58; C 1.68 -3.38 0.34; C 1.83 -2.86 1.72; C 2.79 -1.78 1.93; C 1.61 3.10 1.61; H -2.96 1.99 1.49; C -2.68 1.69 -2.32; H 3.27 1.76 1.34; H -0.04 3.47 -1.93; H 2.81 0.48 2.80"}}, "cell 4": {"energy_above_the_free_gas_eV": {"r²SCAN+rVV10": 1.17, "rev-vdW-DF2": 1.25, "PBE0-D3(BJ)": 1.04, "r²SCAN": 1.62}, "r²SCAN+rVV10": {"zero-point_energy_above_the_free_gas's_eV": 0.02, "gas's_wavenumbers_per_cm": [80, 100, 130], "nearest_contacts_Å": "Xe···H 2.45, Xe···H 2.55, Xe···H 2.57, Xe···H 2.62, Xe···H 2.67, Xe···H 2.67", "gas's_Bader_charge": 0.06, "from_its_centre_to_the_untouched_film's_nearest_atom_Å": 2.33, "film's_largest_move_Å": "H 0.39", "film's_strain_energy_eV": 0.35, "film's_bonds_changed": "none", "film's_atoms_within_4_Å_of_that_centre": "H 0.85 2.11 0.92; H -0.51 1.44 2.04; H 2.19 -1.25 0.45; H -1.58 -1.66 -1.27; H 1.64 0.01 -2.10; H -2.27 0.39 -1.36; H 0.98 -2.20 1.29; H -1.40 2.38 -0.15; H -2.73 -0.55 0.03; H 1.03 -2.23 -1.33; H 0.62 1.36 -2.56; C 1.86 -2.28 0.65; H 0.14 -0.06 3.11; C -3.11 0.21 -0.67; C -2.23 2.23 0.52; C 1.64 0.98 -2.62; C 1.52 -2.95 -0.66; C 1.32 3.08 1.08; H 2.94 1.87 0.52; C -3.25 1.40 0.24; C -1.67 -1.12 2.92; H -1.38 -2.11 2.56; C -1.00 2.10 2.75; C -2.23 -2.40 -1.73; H -0.04 3.72 -0.47; C 2.67 1.85 -1.98; C -0.76 -0.25 3.73; H 1.07 -1.19 -3.54; C -2.83 -0.53 2.61; C 2.66 2.93 0.35; H -1.86 -3.53 0.05"}}, "cell 5": {"energy_above_the_free_gas_eV": {"r²SCAN+rVV10": -0.46, "rev-vdW-DF2": -0.43, "PBE0-D3(BJ)": -0.47, "r²SCAN": -0.03}, "r²SCAN+rVV10": {"zero-point_energy_above_the_free_gas's_eV": 0.01, "gas's_wavenumbers_per_cm": [30, 40, 60], "nearest_contacts_Å": "Xe···H 2.96, Xe···H 2.98, Xe···H 2.99, Xe···H 3.03, Xe···H 3.04, Xe···H 3.06", "gas's_Bader_charge": 0.03, "from_its_centre_to_the_untouched_film's_nearest_atom_Å": 2.94, "film's_largest_move_Å": "H 0.03", "film's_strain_energy_eV": 0.0, "film's_bonds_changed": "none", "film's_atoms_within_4_Å_of_that_centre": "H -0.47 -2.56 1.41; H -0.57 -0.45 -2.89; H -0.59 -0.56 2.87; H 0.96 0.80 -2.76; H -1.77 1.72 -1.77; H 1.92 2.14 1.06; H 2.72 0.26 -1.45; H -2.70 1.82 0.24; H 1.14 0.63 3.12; H -1.66 1.98 2.41; H 0.48 -3.49 -0.39; H -0.45 1.21 3.53; C 1.82 1.43 -3.01; C 2.54 -0.93 2.74; H -1.88 -3.37 0.24; C -0.11 -3.24 2.19; C 3.06 0.87 -2.29; H 1.30 3.24 -1.79; C -2.78 2.76 -0.31; H -1.52 -3.16 -1.78; C -2.40 2.61 -1.78; C -0.60 -1.22 3.74; C -1.23 -0.71 -3.72"}}}, "run_times": ["r²SCAN+rVV10 relaxation and vibrations of the free gas, in VASP (1 atoms): 48 s on 16 vCPUs (AMD EPYC).", "single points in r²SCAN+rVV10, then rev-vdW-DF2, then r²SCAN, then PBE0-D3(BJ), in VASP, 16 runs (1 to 151 atoms): 169 to 1,595 s each on 16 vCPUs (AMD EPYC, Intel Xeon).", "r²SCAN+rVV10 relaxation of the film alone, in VASP, 9 runs (150 atoms): 154 to 416 s each on 16 vCPUs (AMD EPYC, Intel Xeon).", "the search for sites and paths with the learned potential PET-MAD-S 1.6, 5 runs (151 atoms): 2,354 to 4,201 s each on 16 vCPUs (AMD EPYC, Intel Xeon).", "r²SCAN+rVV10 relaxation of the gas at a site, in VASP, 10 runs (151 atoms): 145 to 294 s each on 16 vCPUs (AMD EPYC, Intel Xeon).", "r²SCAN+rVV10 search for the saddle at a top, in VASP, 9 runs (151 atoms): 247 to 884 s each on 16 vCPUs (AMD EPYC, Intel Xeon).", "r²SCAN+rVV10 relaxations from both sides of the highest top, in VASP, 5 runs (151 atoms): 970 to 2,178 s each on 16 vCPUs (AMD EPYC, Intel Xeon).", "single points in r²SCAN+rVV10, in VASP, 10 runs (150 atoms): 169 to 469 s each on 16 vCPUs (AMD EPYC, Intel Xeon).", "r²SCAN+rVV10 vibrations of the gas in the held film, in VASP, 10 runs (151 atoms): 250 to 467 s each on 16 vCPUs (AMD EPYC, Intel Xeon)."]}